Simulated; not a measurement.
{"formula": "Zr12TiAl3", "space_group": "P4/mmm", "property": "orbital make-up of the electronic states", "method": {"name": "r²SCAN, with Löwdin's projections of the states", "program": "our DFT code", "known_error": "In our tests on 61 crystals, our DFT code and VASP agreed within 0.05 eV on a centre and 1 point on a share nine times in ten, but another choice of orbitals often changes a share by 10 to 60% of itself, and typically moves a centre by 0.1 eV, or by 0.3 for an early metal's d and 0.7 for a metal's p."}, "notes": ["Our DFT code projects the states on free atoms' orbitals, made orthogonal by Löwdin's method, and our own script averages over energy, so counts and shares are approximate.", "A shell's centre is the mean energy of the middle 80% of its filled states, over all its element's atoms, and its marks are the means around their 10% and 90% points. Its count includes its share of the bonds, so a formally empty shell has one too.", "Energies are from the Fermi level, and states are counted down to −17 eV. A shell may have gaps between its marks, so its centre is a mean and needn't be a level. Weight in a distant band can pull a mark far out, and the centre too.", "Densities of states are of both spins, and are converged to about 5%, except beside narrow peaks and in dips. Those at the Fermi level are averaged over about 0.1 eV, so beside a steep edge they take in its tail.", "The rest of the states lies in shells that aren't named, such as most elements' outer s, or in no orbital, as between the atoms. Most metals' empty p shells aren't projected on, so their neighbours' counts and shares take in part of that weight."], "caution": "The crystal's structure or ground state is in some doubt; see the notes after the results.", "structure": {"cell": {"a": 4.389, "c": 17.658}, "sites": [["Zr", "1a", 0, 0, 0], ["Zr", "1b", 0, 0, 0.5], ["Zr", "2g", 0, 0, 0.2537], ["Zr", "4i", 0, 0.5, 0.1274], ["Zr", "4i", 0, 0.5, 0.3766], ["Ti", "1c", 0.5, 0.5, 0], ["Al", "1d", 0.5, 0.5, 0.5], ["Al", "2h", 0.5, 0.5, 0.252]], "relaxed_in": "r²SCAN", "starting_structure": "a calculated one from the Alexandria database"}, "values": {"filled_shells": {"Zr 4d": {"electrons_per_atom": 3.1, "centre_eV": -1.49, "lower_mark_eV": -3.2, "upper_mark_eV": -0.3}, "Ti 3d": {"electrons_per_atom": 2.7, "centre_eV": -1.15, "lower_mark_eV": -2.3, "upper_mark_eV": -0.2}, "Al 3p": {"electrons_per_atom": 2.4, "centre_eV": -2.25, "lower_mark_eV": -3.7, "upper_mark_eV": -0.8}}, "states_at_the_fermi_level_per_eV_per_atom": 0.91, "mean_states_per_eV_per_atom_in_ranges_from_the_fermi_level": {"−1.5 to 0 eV": 1.04, "−0.3 to 0 eV": 0.99, "0 to 0.3 eV": 0.88, "0 to 1.5 eV": 1.02}, "shares_at_the_fermi_level_percent": {"Zr 4d": 74, "Ti 3d": 9, "Al 3p": 6, "the rest": 11}, "states_at_the_fermi_level_per_eV_per_atom_of_its_element": {"Zr 4d": 0.9, "Ti 3d": 1.24, "Al 3p": 0.28}}, "ground_state": {"method": "r²SCAN", "program": "our DFT code", "energy_above_hull_meV_per_atom": 31, "magnetic_order": "antiferromagnetic"}, "notes_on_the_results": {"notes": ["Within 1.5 eV of the Fermi level the density of states, per eV and atom and averaged over about 0.1 eV, is highest (1.57) at +0.70 eV. It stays above half of that from −2.03 to +1.08 eV, which reaches beyond those 1.5 eV. Within 1.5 eV of the Fermi level it is lowest (0.55) at +1.30 eV.", "The remaining notes are on the crystal's structure and ground state.", "Only some starts reach its moments, and DFT often gives such a metal moments that the real one lacks, so this one's may not be real."]}, "run_times": {"this_property": ["Our DFT code, r²SCAN single point with density of states (32 atoms, 128 k-points, 960-point k-mesh for the density of states, spin-polarised): 6.0 min on 16 vCPUs (AMD EPYC)."]}}